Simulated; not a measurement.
{"formula": "K5Na3Mo4O16", "space_group": "P1", "property": "point defect", "of": {"defect": "interstitial Na"}, "method": {"name": "r²SCAN supercell at one k-point, searched from several starting structures in PBEsol, corrected for its size, and set against HSE06's band edges", "program": "VASP 6.6.1, with our DFT code for the band edges and the permittivity, and pydefect 0.10.1 for the correction"}, "notes": ["Charges from +1 to −1 were calculated, in a supercell of 84 atoms whose images lie 10.2 Å apart. There, at one mean-value k-point, away from Γ, VASP relaxed eight defect structures with PBEsol, and then, with r²SCAN, the best at each charge that the defect held. A relaxation stops, often at its first step in the second functional, once it is predicted to gain under 4 meV more in the first or 8 meV in the second, and that gain is counted. One that runs out of steps may have up to 50 meV left. The size correction (after Kumagai and Oba) uses a static permittivity of 6.0 to 8.2 by axis.", "Only its likeliest places were calculated, so a lower one may have been missed. Only the nearest neighbours are listed, so longer bonds may be left out. In such a compound of Mo, HSE06's gap may be too wide as well as too narrow, and the levels' depths err with it. The edges' error also passes into the formation energies of charged states, and of those with a shallow or localised carrier.", "The remaining notes are on the crystal's structure and ground state.", "In a wide-gap oxide of Ti, V, Nb, Ta, Mo or W, the gap in r²SCAN is typically 0 to 15% below the measured edge of absorption, by our tests."], "caution": "The crystal's structure or ground state is in some doubt; see the notes after the results.", "values": {"host_band_gap_eV": 5.88, "stable_charges": [1, 0], "further_charges_may_be_stable": true, "transition_levels": [{"charges": "+1/0", "above_valence_band_eV": 4.01, "below_conduction_band_eV": 1.87, "kind": "electron localised at the defect"}], "formation_energy_with_fermi_level_at_valence_band_top_eV": {"+1": -3.46, "0": 0.54}, "formation_energy_with_fermi_level_in_mid_gap_eV": -0.52, "growth_for_these_energies": {"favours_the_defect": "most", "chemical_potentials_from_elements_at_0_K_eV": {"Na": -0.68}, "in_equilibrium_with": ["the phases into which the crystal would decompose, in its place", "elemental Mo", "solid Na₂MoO₄ from the Materials Project", "solid Na₄MoO₅"]}, "opposite_growth": {"chemical_potentials_from_elements_at_0_K_eV": {"Na": -2.9}, "in_equilibrium_with": ["the phases into which the crystal would decompose, in its place", "O₂ gas at 1000 K and 1 bar", "solid K₂MoO₄ from the Materials Project", "solid Na₂MoO₄ from the Materials Project", "solid K₂Mo₂O₇ from the Materials Project"], "adds_to_formation_energy_eV": 2.22}, "unpaired_electrons": {"+1": 0, "0": 1}, "capture_of_a_carrier": {"charge_before": 0, "captures": "hole", "zero_phonon_line_eV": 4.01, "relaxation_energy_eV": 1.25, "mean_phonon_energy_meV": 71, "huang_rhys_factor": 17.5, "classical_barrier_to_nonradiative_capture_eV": 1.52, "emission_peak_if_radiative_eV": 2.76, "emission_width_at_300_K_eV": 0.75}}, "structure": {"cell": {"a": 5.924, "b": 5.942, "c": 15.027, "alpha": 90.99, "beta": 89.56, "gamma": 119.13}, "sites": [["K", "1a", 0, 0, 0], ["K", "1a", 0.092, 0.0808, 0.4989], ["K", "1a", 0.4081, 0.7124, 0.1714], ["K", "1a", 0.6388, 0.3052, 0.8316], ["K", "1a", 0.7844, 0.4251, 0.3357], ["Na", "1a", 0.3369, 0.6683, 0.6787], ["Na", "1a", 0.705, 0.3585, 0.082], ["Na", "1a", 0.725, 0.3771, 0.5894], ["Mo", "1a", 0.0089, 1.0139, 0.7227], ["Mo", "1a", 0.0715, 0.0484, 0.2226], ["Mo", "1a", 0.3383, 0.6676, 0.9411], ["Mo", "1a", 0.4262, 0.7346, 0.4535], ["O", "1a", 0.0015, 0.5327, 0.9578], ["O", "1a", 0.0516, 0.1085, 0.8353], ["O", "1a", 0.1559, 0.5929, 0.5263], ["O", "1a", 0.3021, 0.225, 0.6675], ["O", "1a", 0.3169, 0.6342, 0.3435], ["O", "1a", 0.4117, 0.202, 0.2104], ["O", "1a", 0.4311, 0.7103, 0.8283], ["O", "1a", 0.4519, 0.4808, 0.9964], ["O", "1a", 0.4876, 0.973, -0.0041], ["O", "1a", 0.5732, 0.0733, 0.4673], ["O", "1a", 0.6389, 0.6221, 0.4865], ["O", "1a", 0.7585, 0.0526, 0.6735], ["O", "1a", 0.9464, 0.6915, 0.7081], ["O", "1a", 0.9367, 0.7466, 0.1657], ["O", "1a", 0.9529, 0.2314, 0.1678], ["O", "1a", 0.9652, 0.994, 0.3335]], "relaxed_in": "r²SCAN", "starting_structure": "a calculated one from the Materials Project"}, "ground_state": {"method": "r²SCAN", "program": "our DFT code", "energy_above_hull_meV_per_atom": 6, "magnetic_order": "none"}, "notes_on_the_results": {"notes": ["Aligned by the mean electrostatic potential, HSE06's valence-band top lies 0.72 eV below r²SCAN's, and its conduction-band bottom 0.40 eV above r²SCAN's, whose gap is 4.77 eV with the supercell's settings. Unless it is said below, a deep level stays put while those edges move, so its depth changes by that edge's shift.", "At the level (+1/0) the electron is localised on a single Mo (one with 4 O neighbours). Its energy is taken from the orbital that it fills, in the distorted cell with that orbital empty, since r²SCAN would spread it out, and moves with the conduction-band bottom from r²SCAN to HSE06. It isn't known whether the defect can turn negative, since no starting structure put a second electron into the first one's distortion.", "At a charge of +1, it has 5 O at 2.24 to 2.37 Å and 1 K at 2.66 Å. At a charge of 0 the defect has the localised electron. 67% of its orbital is on one Mo, with 30% in all on four O nearby. The Mo's 4 bonds to O, of 1.77 Å, lengthen by 0.06 Å.", "These energies put the crystal 6 meV per atom above its competing phases of other formulas, which is within the functional's error, so it is taken as level with them, which narrows the chemical potentials' range or fixes them. From its element at 0 K, whatever else that would form, it costs 0.68 eV less.", "At a charge of 0 the defect can capture a hole from the valence-band top, which frees 4.01 eV. The atoms then move, by 2.8 amu^½ Å in mass-weighted distance, and give 1.25 eV to phonons, so the emission peaks at 2.76 eV. Of that relaxation, 0.37 eV is the correction for the cell's size, mostly for the ions' polarisation beyond it. The motion and its forces are only those within the cell. By the forces that set off that motion, the phonons' mean energy is 71 meV, and so the Huang–Rhys factor is 17. That makes the band 0.70 eV wide at half its height in the cold, and 0.75 eV at 300 K. The two states' parabolas cross 1.5 eV up, which is the classical barrier to capture without light. Any error in HSE06's gap passes into these energies. Stiff modes rule the phonons' mean energy, so the Huang–Rhys factor is a lower bound. The hole is taken from its band's edge, though by this method it first traps itself in this crystal, by 0.97 eV, which would lower the zero-phonon line by as much. In our tests in GaN, this method's emission peaks were 0.15 to 0.9 eV too low.", "By this method an electron also traps itself in the perfect crystal, by 1.06 eV, so no more than the rest of its depth binds it to the defect.", "O₂ is taken as no richer than at 1000 K and 1 bar, and all else is at 0 K. With the Fermi level less than 3.46 eV above the valence-band top its energy is below zero, so it would form until it had pushed the Fermi level back.", "The remaining notes are on the crystal's structure and ground state.", "The crystal's relaxation moved far from the starting structure."], "on_the_method": {"known_error": "This sort of defect wasn't checked systematically, but donors' levels deeper than 0.1 eV were 0.4 eV from measured ones on average, and anion vacancies' 0.6 eV; formation energies were 0.5 eV off for Schottky and Frenkel pairs, nearly all in halides, and a like calculation of neutral oxygen vacancies was 0.8 eV off."}}, "run_times": {"this_property": ["Our DFT code, r²SCAN single point (28 atoms, 24 k-points): 16 s on 16 vCPUs (Intel Xeon).", "Our DFT code, HSE06 single point with band energies (28 atoms, 12 k-points, bands at 3 k-points): 3.5 min on 16 vCPUs (Intel Xeon).", "Our DFT code, r²SCAN single point with band energies (28 atoms, 50 k-points, bands at 4 k-points): 12 s on 16 vCPUs (AMD EPYC).", "Our DFT code, r²SCAN DFPT Γ-point phonons, permittivity and Born charges with their ground state (28 atoms, 24 k-points, further k-points of its own for the field's response): 89 s on 16 vCPUs (AMD EPYC).", "pydefect, finite-size charge corrections, 15 runs: 2 to 5 s each on 4 vCPUs, summing to 38 s.", "Its runs, timed or not, include those on the perfect crystal, and any on an element, but not those behind its hull of competing phases."]}}